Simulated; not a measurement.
{"formula": "K2NaScF6", "space_group": "Fm-3m", "property": "orbital make-up of the electronic states", "method": {"name": "r²SCAN, with Löwdin's projections of the states", "program": "our DFT code", "known_error": "In our tests on 61 crystals, our DFT code and VASP agreed within 0.05 eV on a centre and 1 point on a share nine times in ten, but another choice of orbitals often changes a share by 10 to 60% of itself, and typically moves a centre by 0.1 eV, or by 0.3 for an early metal's d and 0.7 for a metal's p."}, "notes": ["Our DFT code projects the states on free atoms' orbitals, made orthogonal by Löwdin's method, and our own script averages over energy, so counts and shares are approximate.", "A shell's centre is the mean energy of the middle 80% of its filled states, over all its element's atoms, and its marks are the means around their 10% and 90% points. Its count includes its share of the bonds, so a formally empty shell has one too.", "What a shell has below the lowest energy that is counted, as in the 2s bands of N, O and F, is left out, so its count can be short.", "Energies are from the valence-band top, and states are counted down to −12 eV, or −17 for K 3p. A shell may have gaps between its marks, so its centre is a mean and needn't be a level. Weight in a distant band can pull a mark far out, and the centre too.", "The shares of the highest filled and the lowest empty state are means over any states that are degenerate with them. Those within 0.3 eV can differ, since a flatter band nearby can outweigh that state.", "The rest of the states lies in shells that aren't named, such as most elements' outer s, or in no orbital, as between the atoms. Most metals' empty p shells aren't projected on, so their neighbours' counts and shares take in part of that weight.", "The d shell of Sc is wide enough to take in part of the neighbours' states, so its weight in the filled states can be too high.", "The remaining notes are on the crystal's structure and ground state.", "The gap of a halide in r²SCAN is typically 25 to 35% too narrow, by our tests."], "structure": {"cell": {"a": 8.436}, "sites": [["K", "8c", 0.25, 0.25, 0.25], ["Na", "4a", 0, 0, 0], ["Sc", "4b", 0.5, 0.5, 0.5], ["F", "24e", 0.2622, 0, 0]], "relaxed_in": "r²SCAN", "starting_structure": "a measured one from the Crystallography Open Database"}, "values": {"filled_shells": {"K 3p": {"electrons_per_atom": 6.0, "centre_eV": -9.64, "lower_mark_eV": -9.7, "upper_mark_eV": -9.6}, "Sc 3d": {"electrons_per_atom": 1.1, "centre_eV": -1.64, "lower_mark_eV": -2.0, "upper_mark_eV": -1.3}, "F 2p": {"electrons_per_atom": 5.7, "centre_eV": -0.94, "lower_mark_eV": -1.8, "upper_mark_eV": -0.2}}, "shares_within_0.3_eV_of_the_valence_band_top_percent": {"F 2p": 99, "the rest": 1}, "shares_within_0.3_eV_of_the_conduction_band_bottom_percent": {"Sc 3d": 87, "F 2p": 9, "the rest": 4}, "shares_of_the_highest_filled_state_percent": {"F 2p": 100}, "shares_of_the_lowest_empty_state_percent": {"Sc 3d": 64, "F 2p": 7, "the rest": 29}}, "ground_state": {"method": "r²SCAN", "program": "our DFT code", "energy_above_hull_meV_per_atom": 0, "magnetic_order": "none"}, "notes_on_the_results": {"notes": ["The highest energy at which K 3p holds most of the states is −9.57 eV, and the next band begins 7.30 eV above that."]}, "run_times": {"this_property": ["Our DFT code, r²SCAN single point with density of states (10 atoms, 5×5×5 k-mesh, 12×12×12 k-mesh for the density of states): 5 s on 16 vCPUs (AMD EPYC)."]}}